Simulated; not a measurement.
{"formula": "KRuIO6", "space_group": "P312", "property": "Mössbauer parameters", "of": {"nucleus": "99Ru"}, "method": {"name": "r²SCAN", "program": "dft", "known_error": "In our tests its isomer shifts missed 11 measured ones by 0.06 mm/s on average, of a range of 1.9."}, "notes": ["The parameters are for atoms at rest. Velocities are for the γ ray of 89.4 keV. The coupling is eQVzz, for the excited level's tabulated quadrupole moment Q of +231 mb (Stone, IAEA, INDC(NDS)-0833, 2021).", "The hyperfine field rests on the calculated magnetic order, leaves out its orbital and dipolar parts, which can be as large, and isn't given as a value. In our tests on two oxides, with parallel spins, it was 0.9 and 2.9 times the measured one.", "The isomer shift is against Ru metal, from the density at the nucleus by a straight line that is fitted to the measured shifts of 11 sites. Four of those are complex ions, which we calculated in salts of our own choice. We haven't compared this nucleus's calculated couplings with measured ones.", "Spin–orbit coupling is left out, which can move the gradients at and beside I. In our tests it moved some heavy elements' by next to nothing, and Bi's in Bi₂Se₃ by over half.", "The gradients are those of the magnetic state, whose order, uneven filling of the orbitals or slight distortion can give a site a gradient or an asymmetry that the structure's symmetry forbids.", "The gradient at Ru depends on how its open d shell is filled, which spin–orbit coupling, left out here, can change. In our tests on four salts of Fe with nearly degenerate d orbitals, the splittings were mostly 1.6 to 3 times too large.", "The remaining notes are on the crystal's structure and ground state.", "The magnetic orders were compared without spin–orbit coupling, which is strong on Ru, and can change which is lowest.", "r²SCAN can choose the wrong magnetic order, or give one to a crystal that really has none."], "caution": "The crystal's structure or ground state is in some doubt; see the notes after the results.", "structure": {"cell": {"a": 5.208, "c": 5.953}, "sites": [["K", "1a", 0, 0, 0], ["Ru", "1d", "1/3", "2/3", 0.5], ["I", "1f", "2/3", "1/3", 0.5], ["O", "6l", 0.3895, 0.0092, 0.6831]], "relaxed_in": "r²SCAN", "starting_structure": "a calculated one from the Alexandria database"}, "values": {"sites": {"Ru": {"isomer_shift_mm_per_s": -0.2, "quadrupole_coupling_mm_per_s": -1.14, "Vzz_1e21_V_per_m2": -14.7, "asymmetry": 0, "Vzz_axis": "along c", "contact_hyperfine_field_T": null}}}, "ground_state": {"method": "r²SCAN", "program": "dft", "energy_above_hull_meV_per_atom": 21, "magnetic_order": "ferromagnetic", "kind_of_order_is_decided_in_this_method": false}, "notes_on_the_results": {"notes": ["At Ru the calculation gives a contact hyperfine field of −37.9 T, counted as positive along the crystal's net spin moment.", "By Löwdin's projections, Ru's d orbitals hold 6.13 electrons, and dxy + dx²−y² − (dxz + dyz)/2 − dz² is −0.45, with z along the axis of Vzz. These counts move charge from anions to cations, so they compare only between sites with like neighbours, and to about 0.03 electron. A positive imbalance makes Vzz more positive, but uneven p orbitals, which aren't counted, often outweigh it.", "The remaining notes are on the crystal's structure and ground state.", "The magnetic order is undecided, since the lowest states are too close to rank with confidence.", "Without a U, the gap in r²SCAN of a compound with moments on an open d shell can be several times too narrow."]}, "run_times": {"this_property": ["r²SCAN single point with electric field gradients (9 atoms, 392 k-points, spin-polarised): 55 s on 4 vCPUs (Intel Xeon).", "r²SCAN single point (9 atoms, 392 k-points, spin-polarised): 87 s on 4 vCPUs (Intel Xeon).", "Together these used 9.5 vCPU-minutes."]}}